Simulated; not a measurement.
{"formula": "Hf3NiPdAuAl3", "space_group": "P-6", "property": "electric field gradients and quadrupole couplings", "method": {"name": "r²SCAN", "program": "our DFT code", "known_error": "These runs use's own PAW data, which differ from the ground state's."}, "notes": ["The gradients are for atoms at rest. Vzz is the tensor's principal value of largest size. A coupling is the size of eQVzz/h, for the isotope's tabulated quadrupole moment Q (Stone, IAEA, INDC(NDS)-0833, 2021).", "Spin–orbit coupling is left out, which can move the gradients at and beside Hf and Au. In our tests it moved some heavy elements' by next to nothing, and Bi's in Bi₂Se₃ by over half."], "caution": "Some of these results are doubtful; see the notes after them.", "structure": {"cell": {"a": 6.953, "c": 3.656}, "sites": [["Hf", "3j", 0.0094, 0.4005, 0], ["Ni", "1a", 0, 0, 0], ["Pd", "1d", "1/3", "2/3", 0.5], ["Au", "1f", "2/3", "1/3", 0.5], ["Al", "3k", 0.2393, 0.2388, 0.5]], "relaxed_in": "r²SCAN", "starting_structure": "a calculated one from the Open Quantum Materials Database"}, "values": {"sites": {"Hf": {"Vzz_1e21_V_per_m2": -9.06, "asymmetry": 0.83, "isotope": "177Hf", "quadrupole_coupling_size_MHz": 738, "highest_NQR_line_MHz": 146}, "Ni": {"Vzz_1e21_V_per_m2": 0.37, "asymmetry": 0.0, "isotope": "61Ni", "quadrupole_coupling_size_MHz": 1.43, "highest_NQR_line_MHz": 0.717}, "Pd": {"Vzz_1e21_V_per_m2": 8.47, "asymmetry": 0.0, "isotope": "105Pd", "quadrupole_coupling_size_MHz": 135, "highest_NQR_line_MHz": 40.6}, "Au": {"Vzz_1e21_V_per_m2": 14.8, "asymmetry": 0.0, "Vzz_axis": "along c", "isotope": "197Au", "quadrupole_coupling_size_MHz": 196, "highest_NQR_line_MHz": 98.2}, "Al": {"Vzz_1e21_V_per_m2": -0.66, "asymmetry": 0.66, "isotope": "27Al", "quadrupole_coupling_size_MHz": 2.35, "highest_NQR_line_MHz": 0.658}}}, "ground_state": {"method": "r²SCAN", "program": "our DFT code", "energy_above_hull_meV_per_atom": 24, "magnetic_order": "none"}, "notes_on_the_results": {"notes": ["By Löwdin's projections in our DFT code, Au's d orbitals hold 9.43 electrons, and dxy + dx²−y² − (dxz + dyz)/2 − dz² is −0.02, with z along the axis of Vzz. These counts move charge from anions to cations, so they compare only between sites with like neighbours, and to about 0.03 electron. A positive imbalance makes Vzz more positive, but uneven p orbitals, which aren't counted, often outweigh it.", "The gradient at Pd is what is left of large parts that cancel. In our repeats of gradients over 0.3 × 10²¹ V/m² that passed our other checks, our DFT code's and VASP's sizes differed by over a quarter at 3 of 36 sites of Pd.", "The gradient at Au is less sure than the known error says. Those of linear gold(I) were 11 to 38% too small, and those of square-planar gold(III) up to 1.9 mm/s off, most of all where the measured one is near zero.", "The gradient at Ni is less sure than the known error says. In our repeats of gradients over 0.3 × 10²¹ V/m² that passed our other checks, our DFT code's and VASP's sizes differed by over a quarter at 17 of 48 sites of Ni, against 4% of the sites of most other elements.", "At Hf, Ni, Pd and Al, a coarser mesh of k-points may change the gradient by up to a quarter, or by 0.04 × 10²¹ V/m² where it is small.", "Where the asymmetry is near 1, Vzz's sign and axis say little."]}, "run_times": {"this_property": ["Our DFT code, r²SCAN single point with electric field gradients (9 atoms, 3,168 k-points): 3.4 min on 4 vCPUs (Intel Xeon).", "Our DFT code, r²SCAN single point with electric field gradients on a coarser k-mesh as a check (9 atoms, 1,377 k-points): 1.9 min on 4 vCPUs (Intel Xeon).", "Our DFT code, r²SCAN single point (9 atoms, 686 k-points): 34 s on 4 vCPUs (AMD EPYC).", "Together these used 23 vCPU-minutes."]}}